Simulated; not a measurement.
{"formula": "NbPd2Te3", "space_group": "P2_1/m", "property": "plasma frequency and Fermi velocity", "method": {"name": "r²SCAN+rVV10", "program": "The DFT code and BoltzTraP2 26.3.1", "known_error": "In our tests on 28 metals, its plasma frequencies missed the measured ones by 13% in the median and were mostly too high, most of all in the magnets Fe and FeSn, at 1.7 and 2.6 times the measured."}, "notes": ["BoltzTraP2 interpolated the bands from 3885 irreducible k-points. The sums over the Fermi surface are at 300 K, without spin–orbit coupling. The plasma frequency is Drude's, unscreened. All electrons are taken to have one mean free path λ, which isn't calculated. Correlations that make electrons heavier are left out."], "structure": {"cell": {"a": 7.653, "b": 3.798, "c": 10.478, "beta": 104.25}, "sites": [["Pd", "2e", 0.0598, 0.25, 0.4278], ["Pd", "2e", 0.6052, 0.25, 0.0893], ["Nb", "2e", 0.2117, 0.25, 0.7045], ["Te", "2e", 0.5729, 0.25, 0.8218], ["Te", "2e", 0.6975, 0.25, 0.4779], ["Te", "2e", 0.9626, 0.25, 0.1657]], "relaxed_in": "r²SCAN+rVV10", "starting_structure": "a calculated one from the Open Quantum Materials Database"}, "values": {"plasma_frequency_eV": 2.31, "rms_fermi_velocity_1e5_m_per_s": 3.17, "resistivity_times_mean_free_path_1e-16_ohm_m2": 32.9, "lowest_plasma_frequency_eV": 1.12, "highest_plasma_frequency_eV": 3.3, "resistivity_times_mean_free_path_along_best_axis_1e-16_ohm_m2": 17.6, "resistivity_times_mean_free_path_along_worst_axis_1e-16_ohm_m2": 117}, "ground_state": {"method": "r²SCAN+rVV10", "program": "dft", "energy_above_hull_meV_per_atom": 13, "magnetic_order": "none"}, "notes_on_the_results": {"notes": ["The plasma frequency is 3.30 eV along b, 1.96 at 19° from [101] and 1.12 along [10−1], with a root mean square of 2.31. On their own k-mesh, these sums have 0.50 states per eV and atom at the Fermi level.", "The resistivity times λ is 17.6 × 10⁻¹⁶ Ω m² along b, 38.8 at 17° from [101] and 117 along [10−1], with a harmonic mean of 32.9."]}, "run_times": {"this_property": ["r²SCAN+rVV10 single point with band energies, 13 runs (12 atoms, 144 k-points): from 12 s (bands at 84 k-points) to 56 s (bands at 971 k-points) on 16 vCPUs (AMD EPYC), summing to 7.0 min.", "BoltzTraP2, band interpolation and Boltzmann transport, 4 runs (12 atoms, 6 bands): from 4 s (84 irreducible k-points) to 12 s (1,363 irreducible k-points) on 4 vCPUs (AMD EPYC), summing to 25 s.", "BoltzTraP2, band interpolation and Boltzmann transport (12 atoms, 6 bands, 3,885 irreducible k-points): 39 s on 32 vCPUs (Intel Xeon).", "Together these used 2.2 vCPU-hours."]}}